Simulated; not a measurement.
{"formula": "NaLi2SbBr6", "space_group": "R3", "property": "Mössbauer parameters", "of": {"nucleus": "121Sb"}, "method": {"name": "r²SCAN+rVV10", "program": "dft", "known_error": "In our tests its isomer shifts missed 16 measured ones by 0.5 mm/s on average, and its quadrupole couplings missed 83 measured ones of various elements, three of them Sb's, by 10% in the median."}, "notes": ["The parameters are for atoms at rest. Velocities are for the γ ray of 37.13 keV. The coupling is eQVzz, for the ground level's tabulated quadrupole moment Q of −543 mb (Stone, IAEA, INDC(NDS)-0833, 2021).", "The isomer shift is against InSb, from the density at the nucleus by a straight line that is fitted to the measured shifts of 16 sites. In our tests that line put InSb itself at +0.47 mm/s, and not at zero. How well it ranks similar crystals hasn't been tested.", "Spin–orbit coupling is left out, which can move the gradients at and beside Sb. In our tests it moved some heavy elements' by next to nothing, and Bi's in Bi₂Se₃ by over half.", "The remaining notes are on the crystal's structure and ground state.", "The gap of a halide in r²SCAN+rVV10 is typically 25 to 35% too narrow, by our tests.", "With spin–orbit coupling a gap in r²SCAN+rVV10 is usually too narrow, so it needn't be nearer the real one than the gap without."], "values": {"sites": {"Sb": {"isomer_shift_mm_per_s": -9.67, "quadrupole_coupling_mm_per_s": 0.57, "Vzz_1e21_V_per_m2": -1.3, "asymmetry": 0, "Vzz_axis": "along c"}}}, "structure": {"cell": {"a": 6.999, "c": 19.071}, "sites": [["Na", "3a", 0, 0, 0], ["Li", "3a", 0, 0, 0.1895], ["Li", "3a", 0, 0, 0.7058], ["Sb", "3a", 0, 0, 0.5121], ["Br", "9b", 0.0271, 0.3424, 0.7711], ["Br", "9b", 0.0449, 0.7033, 0.2695]], "relaxed_in": "r²SCAN+rVV10", "starting_structure": "a calculated one from the Alexandria database"}, "ground_state": {"method": "r²SCAN+rVV10", "program": "dft", "energy_above_hull_meV_per_atom": 21, "magnetic_order": "none"}, "notes_on_the_results": {"notes": ["By Löwdin's projections, Sb's valence shell holds 1.96 s and 2.10 p electrons, of which the p orbital along the axis of Vzz holds 0.71 electrons, and the two across it 0.69 each on average. These counts move charge from anions to cations, so they compare only between sites with like neighbours, and to about 0.03 electron. In our tests an imbalance of under 0.2 electron followed the gradient poorly. In a few test crystals an s electron was worth about −19 mm/s of shift, and a p electron +1."]}, "run_times": {"this_property": ["r²SCAN+rVV10 single point with electric field gradients (10 atoms, 162 k-points): 52 s on 4 vCPUs (Intel Xeon).", "r²SCAN+rVV10 single point (10 atoms, 162 k-points): 71 s on 4 vCPUs (Intel Xeon).", "Together these used 8.2 vCPU-minutes."]}}